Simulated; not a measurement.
{"material": "Hf0.25Zr0.75O2 with Y on 12.5% of the cation sites and compensating vacancies on 3.12% of the O sites, stress-free", "series": ["Fluorite oxides with 4 Y on cation sites and 2 anion vacancies, in a cell of 32 formula units, stress-free: the host changes", "Hf0.25Zr0.75O2 with 4 X on cation sites and 2 anion vacancies, in a cell of 32 formula units, stress-free: the element X changes", "Hf0.25Zr0.75O2 with 2n Y on cation sites and n anion vacancies, in a cell of 32 formula units, stress-free: the number n changes"], "method": "Plane-wave PAW DFT in our DFT code, with static nuclei, in a neutral periodic cell of 32 formula units, Zr21Hf7Y4O62. Structures were searched with the learned potential PET-MAD, which also proposed the steps, and relaxed on r²SCAN+rVV10's forces at the k-point (¼, ¼, ¼). Values in r²SCAN, PBEsol and LDA are each relaxed again in that functional, on its own lattice, and HSE06's are single points on the r²SCAN+rVV10 structures. Energies, gaps and charges are taken on four k-points that include Γ, after a search for lower electronic states, which also tries spin in the main method, and in the others if the gap is narrow. A gap is between the last filled and the first empty level there, a defect's included. The smooth cutoff is centred at 570 eV, or 510 eV in HSE06. The cell's edges are free and its angles held. The polar phase's long axis is a, its polar and spacer layers alternate along b, and its polar axis is c. Space groups are those of the pure oxides. The starting state was tested for a plateau by relaxing its atoms further, towards 0.001 eV/Å, and then its cell if they moved, and any fall of over 0.5 meV per formula unit was kept. The reversed states and any minimum on a route weren't tested so. The cations are in one fixed quasi-random arrangement. Coordinations are Hoppe's effective ones, with their weighted bond lengths. The dopants' and vacancies' sites aren't searched again in the reversed state, so it can differ in energy. Uniform reversal is a climbing elastic band on which the rows of anions along c are held in step, as is the ions' net shift along a and b. The atoms are otherwise free. A barrier is its top over the starting state. That top wasn't tested for a second unstable direction, so a lower way may lie beside it. The polarisation is half the charge that a reversal moves along c, by Berry phases. Those phases, and the images' and the reversed state's energies, are at (¼, ¼, ¼). The steepest slope is the field along c at which the band's own path would run downhill throughout. Nothing is relaxed in a field, so it only estimates the intrinsic coercive field. Real films switch by nuclei and moving walls, at lower fields. The free path holds no atoms, and its barrier depends on the cell's size. It was searched with PET-MAD, on which its way between the saddles rests. The other methods have only the saddle that is highest in the main one.", "known_errors": ["The checks against measurements give mean differences, for r²SCAN+rVV10 unless another method is named. Our marks were set beforehand. A value's is in brackets, and changes between compositions or stresses have to be within 50% of their size, with 80% going the right way.", "The polarisation by the tetragonal route, against spontaneous ones inferred from Y-doped HfO2 films: 12% off on 3 values (mark 20%). This met our marks.", "That polarisation, against √3 times the remanent one of (111) HfO2 films with Ce, Y or Zr: 2.1 times as large on 5 values (mark 20%); the changes are 46% off; 2 of 2 go the right way. This missed our marks. A remanent value counts only the part of a film that is polar and switches.", "The steepest slope of a uniform reversal's energy against its polarisation, on the route where it's least, against the coercive fields along c of (111) HfO2 films with Ce, Y or Zr: 7.7 times as large on 5 values (mark 50%). This missed our marks. Films switch by nuclei and moving walls.", "Barriers have no measured values. Other dopants weren't checked, nor the effects of vacancies or strain.", "VASP's r²SCAN+rVV10 differs by 4% on 22 barriers (of 74 meV per formula unit on average).", "In undoped crystals, on 24 barriers (of 106 meV per formula unit on average), the differences from the RPA are 5% for r²SCAN+rVV10, 7% for r²SCAN, 5% for PBEsol, 9% for LDA and 12% for HSE06.", "The free path is searched twice, the second time harder, and the lower sound one is kept. ", "Our DFT code warns that the Berry phases' mesh is coarse, but 2×2×4 k-points changed 15 polarisations by 0.3% at most.", "Another quasi-random arrangement of the dopants changed 48 uniform barriers by 11% on average, and 37 meV per formula unit at most."], "doubts": ["Some of these results are doubtful; see the notes after them."], "starting_state": {"r²SCAN+rVV10": {"a_b_c_A": [5.254, 5.106, 5.127], "volume_per_cation_site_A3": 34.39, "by_element": {"Y": {"coordination": 6.5, "bond_A": 2.266, "bader_charge_e": 2.25}, "Zr": {"coordination": 6.5, "bond_A": 2.141, "bader_charge_e": 2.68}, "Hf": {"coordination": 6.6, "bond_A": 2.128, "bader_charge_e": 2.72}, "O": {"coordination": 3.4, "bond_A": 2.148, "bader_charge_e": -1.36}}, "mean_anion_shifts_from_fluorite_A": {"tetragonal_along_a": 0.292, "polar_along_c": 0.233, "antipolar_along_c": 0.226}}, "gap_eV": {"r²SCAN+rVV10": 4.09, "HSE06": 5.18}}, "uniform_reversal": {"by the tetragonal structure": {"motion": "The threefold oxygens go back through their fluorite sites, and the same layers end polar.", "barrier_meV_per_formula_unit": {"r²SCAN+rVV10": 19.9, "r²SCAN": 21.9, "PBEsol": 19.4, "HSE06": 21.9}, "polarisation_uC_per_cm2": {"r²SCAN+rVV10": 38.8, "r²SCAN": 38.0, "PBEsol": 39.6, "LDA": 40.0}, "steepest_slope_as_a_field_there_and_back_MV_per_cm": {"r²SCAN+rVV10": [7.5, 7.5], "r²SCAN": [7.9, 7.8], "PBEsol": [7.2, 7.2], "LDA": [6.4, 8.1]}, "reversed_state's_energy_meV_per_formula_unit": {"r²SCAN+rVV10": -8.2, "r²SCAN": -7.3, "PBEsol": -6.3, "LDA": -8.4}, "r²SCAN+rVV10": {"band": "It began as a straight one by the undistorted tetragonal structure, since a band by way of the relaxed tetragonal minimum was higher.", "anions'_mean_travel_against_the_cations_A": 0.43, "effective_charge_of_an_anion_over_that_travel_e": -2.0, "images": {"charge_switched_uC_per_cm2": [0.0, 5.0, 10.1, 14.9, 19.2, 28.7, 37.9, 46.3, 54.1, 61.4, 67.5, 72.7, 77.7], "energy_meV_per_formula_unit": [0.0, 3.8, 11.7, 17.9, 19.8, 14.0, 5.3, 4.7, 9.5, 10.4, 4.1, -4.1, -8.2], "largest_force_left_eV_per_A": 0.03}}, "top": {"r²SCAN+rVV10": {"a_b_c_A": [5.215, 5.117, 5.126], "volume_per_cation_site_A3": 34.2, "by_element": {"Y": {"coordination": 7.0, "bond_A": 2.286, "bader_charge_e": 2.25}, "Zr": {"coordination": 6.4, "bond_A": 2.144, "bader_charge_e": 2.69}, "Hf": {"coordination": 6.5, "bond_A": 2.124, "bader_charge_e": 2.73}, "O": {"coordination": 3.3, "bond_A": 2.152, "bader_charge_e": -1.36}}, "mean_anion_shifts_from_fluorite_A": {"tetragonal_along_a": 0.232, "polar_along_c": 0.117, "antipolar_along_c": 0.098}}, "gap_eV": {"r²SCAN+rVV10": 4.27, "HSE06": 5.36}}}, "with the layers changing roles": {"motion": "The spacer layers turn polar as the polar ones turn into spacers. Halfway is the Pbcn structure, or the tetragonal one where the antipolar shift vanishes.", "barrier_meV_per_formula_unit": {"r²SCAN+rVV10": 29.3, "r²SCAN": 29.3, "PBEsol": 29.5, "HSE06": 29.3}, "polarisation_uC_per_cm2": {"r²SCAN+rVV10": 40.9, "r²SCAN": 39.9, "PBEsol": 41.4}, "steepest_slope_as_a_field_there_and_back_MV_per_cm": {"r²SCAN+rVV10": [6.9, 4.0], "r²SCAN": [6.3, 4.3], "PBEsol": [6.5, 3.7]}, "reversed_state's_energy_meV_per_formula_unit": {"r²SCAN+rVV10": 23.3, "r²SCAN": 22.0, "PBEsol": 24.3}, "antipolar_shift_near_halfway_A": {"r²SCAN+rVV10": 0.0, "r²SCAN": 0.02, "PBEsol": 0.02}, "r²SCAN+rVV10": {"anions'_mean_travel_against_the_cations_A": 0.458, "effective_charge_of_an_anion_over_that_travel_e": -1.98, "images": {"charge_switched_uC_per_cm2": [0.0, 4.0, 8.0, 12.2, 16.6, 21.4, 26.6, 32.2, 38.3, 45.7, 51.9, 55.9, 60.6, 64.8, 68.7, 71.4, 75.6, 78.7, 81.8], "energy_meV_per_formula_unit": [0.0, 1.8, 6.2, 11.7, 16.2, 18.4, 17.6, 14.0, 9.0, 6.1, 9.3, 14.8, 21.3, 26.2, 29.0, 29.3, 27.3, 24.7, 23.3], "largest_force_left_eV_per_A": 0.06}}, "top": {"r²SCAN+rVV10": {"a_b_c_A": [5.238, 5.126, 5.125], "volume_per_cation_site_A3": 34.41, "by_element": {"Y": {"coordination": 6.7, "bond_A": 2.269, "bader_charge_e": 2.25}, "Zr": {"coordination": 6.3, "bond_A": 2.137, "bader_charge_e": 2.68}, "Hf": {"coordination": 6.4, "bond_A": 2.119, "bader_charge_e": 2.72}, "O": {"coordination": 3.3, "bond_A": 2.148, "bader_charge_e": -1.36}}, "mean_anion_shifts_from_fluorite_A": {"tetragonal_along_a": 0.274, "polar_along_c": -0.156, "antipolar_along_c": 0.142}}, "gap_eV": {"r²SCAN+rVV10": 4.14, "HSE06": 5.24}}}, "across the cation planes": {"motion": "The threefold oxygens go on through a plane of cations, by the Pbcm structure. That moves charge the opposite way to the other two routes.", "no_band_to_a_reversed_state": "In r²SCAN+rVV10 the reversed state relaxed to a structure nearer to the cubic phase. It ended 0.33 Å rms from the pure cubic phase, with 1 atom over 0.7 Å from its sites, and 14% of the way to the polar phase."}}, "easiest_uniform_route": {"r²SCAN+rVV10": "by the tetragonal structure", "r²SCAN": "by the tetragonal structure", "PBEsol": "by the tetragonal structure", "HSE06": "by the tetragonal structure"}, "lowest_free_path_found": {"search": "PET-MAD relaxed 12 paths, towards 2 reversed states. The one that was kept, by its r²SCAN+rVV10 top, began as the route by the tetragonal structure, taken as a moving front. It has 3 high summits in PET-MAD, of which r²SCAN+rVV10 refined 1.", "barrier_meV_per_formula_unit": {"r²SCAN+rVV10": 9.5, "r²SCAN": 11.5, "PBEsol": 9.8, "LDA": 4.1, "HSE06": 11.0}, "r²SCAN+rVV10": {"barrier_eV_per_cell": 0.3, "barrier_over_the_lowest_uniform_one": 0.48, "rows_of_oxygen_at_the_top": {"under a fifth of the way": 3, "on their way": 4, "over four fifths of the way": 1}}, "top": {"r²SCAN+rVV10": {"a_b_c_A": [5.219, 5.118, 5.124], "volume_per_cation_site_A3": 34.22, "by_element": {"Y": {"coordination": 7.1, "bond_A": 2.29, "bader_charge_e": 2.25}, "Zr": {"coordination": 6.5, "bond_A": 2.145, "bader_charge_e": 2.69}, "Hf": {"coordination": 6.4, "bond_A": 2.121, "bader_charge_e": 2.73}, "O": {"coordination": 3.4, "bond_A": 2.153, "bader_charge_e": -1.36}}, "mean_anion_shifts_from_fluorite_A": {"tetragonal_along_a": 0.239, "polar_along_c": 0.122, "antipolar_along_c": 0.109}}, "gap_eV": {"r²SCAN+rVV10": 4.29, "HSE06": 5.4}}}, "changes": {"from": "Hf0.25Zr0.75O2, stress-free", "the barrier to uniform reversal by the tetragonal structure, in meV per formula unit": {"r²SCAN+rVV10": -31.7, "r²SCAN": -28.6, "PBEsol": -30.5, "HSE06": -27.9, "methods_agree_on_the_sign": "yes"}, "the barrier to uniform reversal with the layers changing roles, in meV per formula unit": "Not compared, as the two cases' bands pass by different structures halfway.", "the barrier on the lowest free path found, in meV per formula unit": {"r²SCAN+rVV10": -41.6, "r²SCAN": -38.6, "PBEsol": -39.5, "LDA": -41.6, "HSE06": -38.4, "methods_agree_on_the_sign": "yes", "note": "The two paths differ in kind, as only one has its rows in step at its top."}, "the polarisation that reverses by the tetragonal structure, in μC/cm²": {"r²SCAN+rVV10": -14.9, "r²SCAN": -13.8, "PBEsol": -14.8, "LDA": -16.5, "methods_agree_on_the_sign": "yes"}}, "r²SCAN+rVV10_structure_at_the_top_by_the_tetragonal_structure": {"cell_A": [[10.43, 0.0, 0.0], [0.0, 10.234, 0.0], [0.0, 0.0, 10.252]], "fractional_positions": {"Y": "0.0035 0.9973 0.0157; 0.2487 0.4989 0.2619; 0.5049 0.5104 0.5110; 0.5082 0.7493 0.7719", "Zr": "0.9950 0.0056 0.5172; 0.9943 0.2472 0.2607; 0.0106 0.4995 0.0096; 0.0029 0.5005 0.5150; 0.9908 0.7394 0.2522; 0.9929 0.7407 0.7667; 0.2532 0.0121 0.2479; 0.2300 0.0206 0.7650; 0.2601 0.2513 0.0067; 0.2587 0.2423 0.5013; 0.2420 0.5048 0.7585; 0.2609 0.7401 0.0062; 0.5089 0.0054 0.0029; 0.5139 0.0082 0.5002; 0.4974 0.7410 0.2528; 0.7411 0.0099 0.2503; 0.7545 0.2509 0.5023; 0.7423 0.5043 0.2572; 0.7415 0.5011 0.7561; 0.7603 0.7413 0.0041; 0.7616 0.7465 0.5051", "Hf": "0.9875 0.2459 0.7560; 0.2527 0.7324 0.5093; 0.4920 0.2536 0.2554; 0.4886 0.2429 0.7516; 0.5107 0.4970 0.0070; 0.7368 0.0081 0.7527; 0.7636 0.2470 0.0079", "O": "0.1493 0.1376 0.1362; 0.1132 0.1026 0.3855; 0.1293 0.1410 0.6367; 0.1101 0.1349 0.8798; 0.0890 0.3828 0.1533; 0.1449 0.3729 0.4126; 0.0830 0.3956 0.6695; 0.1703 0.3947 0.9111; 0.1363 0.6387 0.1289; 0.1116 0.6426 0.3920; 0.1357 0.6283 0.6372; 0.1108 0.6272 0.8839; 0.0977 0.8907 0.1845; 0.1455 0.8876 0.6010; 0.1486 0.8730 0.8727; 0.3955 0.1117 0.1317; 0.3633 0.1235 0.3761; 0.3843 0.1002 0.6332; 0.3554 0.1245 0.8793; 0.3526 0.3564 0.1428; 0.3984 0.3618 0.3957; 0.3366 0.3566 0.6525; 0.4209 0.3599 0.8987; 0.3995 0.6190 0.1279; 0.3666 0.6332 0.3803; 0.3737 0.6445 0.6372; 0.3600 0.6121 0.8901; 0.3389 0.8530 0.1660; 0.3757 0.8778 0.4378; 0.3932 0.8753 0.9050; 0.6422 0.1397 0.1323; 0.6092 0.1386 0.3814; 0.6372 0.1389 0.6336; 0.6045 0.1327 0.8812; 0.5914 0.3944 0.1569; 0.6575 0.3875 0.3992; 0.5915 0.3870 0.6663; 0.6720 0.3896 0.9122; 0.6428 0.6378 0.1387; 0.6188 0.6451 0.3826; 0.6509 0.6360 0.6361; 0.6189 0.6240 0.8938; 0.5875 0.8946 0.1519; 0.6635 0.8936 0.4004; 0.5922 0.8972 0.6448; 0.6569 0.8846 0.8967; 0.8889 0.1232 0.1407; 0.8566 0.1130 0.3880; 0.8838 0.1221 0.6344; 0.8513 0.1153 0.8799; 0.8412 0.3620 0.1548; 0.9061 0.3593 0.4033; 0.8427 0.3658 0.6485; 0.9201 0.3520 0.9090; 0.8888 0.6137 0.1320; 0.8616 0.6134 0.3861; 0.8923 0.6227 0.6350; 0.8657 0.6095 0.8823; 0.8404 0.8605 0.1567; 0.9300 0.8532 0.4112; 0.8572 0.8753 0.6529; 0.9034 0.8467 0.9056"}}, "notes_on_the_results": {"doubts": ["Of two searches for the stress-free polar phase, before any neutral vacancy was added, the less distorted cell was kept, which lay 18% of the way to another phase or variant. The other, at 44%, was 23 meV per formula unit lower in r²SCAN+rVV10.", "In LDA, the reversed state of the route with the layers changing roles relaxed to a structure nearer to the tetragonal phase. It ended 0.30 Å rms from the pure tetragonal phase, with 2 atoms over 0.7 Å from its sites, and 20% of the way to the antipolar phase."]}, "run_times": ["tighter r²SCAN+rVV10 relaxations of the phases in our DFT code, 12 runs (94 atoms): 52 to 92 s each on 8 vCPUs (AMD EPYC 9755).", "one route's r²SCAN+rVV10 relaxations and elastic bands in our DFT code, with starts and steps from PET-MAD, 4 runs (94 atoms): 600 to 1,614 s each on 8 vCPUs (AMD EPYC 9755).", "a search for paths with PET-MAD, and its r²SCAN+rVV10 saddles in our DFT code, 2 runs (94 atoms): 513 to 793 s each on 16 vCPUs (AMD EPYC 9755).", "r²SCAN+rVV10 single points in our DFT code, with a search for lower electronic states and Bader charges (94 atoms): 1,382 s on 8 vCPUs (AMD EPYC 9755).", "the phases, bands and saddle relaxed again in r²SCAN, in our DFT code, with steps from PET-MAD (94 atoms): 1,574 s on 8 vCPUs (AMD EPYC 9755).", "tighter r²SCAN relaxations of the phases in our DFT code (94 atoms): 286 s on 8 vCPUs (AMD EPYC 9755).", "r²SCAN single points in our DFT code, with a search for lower electronic states (94 atoms): 601 s on 8 vCPUs (AMD EPYC 9755).", "the phases, bands and saddle relaxed again in PBEsol, in our DFT code, with steps from PET-MAD (94 atoms): 853 s on 8 vCPUs (AMD EPYC 9755).", "tighter PBEsol relaxations of the phases in our DFT code (94 atoms): 188 s on 8 vCPUs (AMD EPYC 9755).", "PBEsol single points in our DFT code, with a search for lower electronic states (94 atoms): 177 s on 8 vCPUs (AMD EPYC 9755).", "the phases, bands and saddle relaxed again in LDA, in our DFT code, with steps from PET-MAD (94 atoms): 804 s on 8 vCPUs (AMD EPYC 9755).", "tighter LDA relaxations of the phases in our DFT code (94 atoms): 158 s on 8 vCPUs (Intel Xeon 6975P-C).", "LDA single points in our DFT code, with a search for lower electronic states (94 atoms): 127 s on 8 vCPUs (AMD EPYC 9755).", "HSE06 single points in our DFT code, with a search for lower electronic states (94 atoms): 57 s on one H100.", "r²SCAN+rVV10 single points in our DFT code, with a search for lower electronic states and Berry phases (94 atoms): 1,667 s on 8 vCPUs (AMD EPYC 9755).", "r²SCAN single points in our DFT code, with a search for lower electronic states and Berry phases (94 atoms): 2,048 s on 8 vCPUs (AMD EPYC 9755).", "PBEsol single points in our DFT code, with a search for lower electronic states and Berry phases (94 atoms): 480 s on 8 vCPUs (AMD EPYC 9755).", "LDA single points in our DFT code, with a search for lower electronic states and Berry phases (94 atoms): 160 s on 8 vCPUs (AMD EPYC 9755).", "r²SCAN+rVV10 single points in our DFT code, with a search for lower electronic states, 2 runs (94 atoms): 203 to 204 s each on 8 vCPUs (AMD EPYC 9755)."]}